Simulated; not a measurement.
{"formula": "LuThPd2", "space_group": "Amm2", "property": "electric field gradients and quadrupole couplings", "method": {"name": "r²SCAN", "program": "our DFT code", "known_error": "In our tests on 74 crystals, 83 quadrupole couplings of various elements lay typically 10% from the measured ones, and within 25% four times in five, though small ones can be far off."}, "notes": ["The gradients are for atoms at rest. Vzz is the tensor's principal value of largest size. A coupling is the size of eQVzz/h, for the isotope's tabulated quadrupole moment Q (Stone, IAEA, INDC(NDS)-0833, 2021). A site's number counts its element's sites in the structure's order.", "Spin–orbit coupling is left out, which can move the gradients at and beside Lu and Th. In our tests it moved some heavy elements' by next to nothing, and Bi's in Bi₂Se₃ by over half.", "We haven't compared a gradient at Th with measurement, so the known error doesn't cover it."], "caution": "Some of these results are doubtful; see the notes after them.", "structure": {"cell": {"a": 4.568, "b": 3.752, "c": 10.612}, "sites": [["Lu", "2a", 0, 0, 0], ["Th", "2b", 0.5, 0, 0.2747], ["Pd", "2a", 0, 0, 0.7234], ["Pd", "2b", 0.5, 0, 0.5473]], "relaxed_in": "r²SCAN", "starting_structure": "a guess, made by putting other elements into another crystal's structure, and relaxing or resizing it with learned potentials"}, "values": {"sites": {"Lu": {"Vzz_1e21_V_per_m2": -3.06, "asymmetry": 0.74, "Vzz_axis": "along a", "isotope": "175Lu", "quadrupole_coupling_size_MHz": 259, "highest_NQR_line_MHz": 52.2}, "Th": {"Vzz_1e21_V_per_m2": -15.1, "asymmetry": 0.54, "isotope": "229Th", "quadrupole_coupling_size_MHz": 1132, "highest_NQR_line_MHz": 323}, "Pd1": {"Vzz_1e21_V_per_m2": 9.58, "asymmetry": 0.62, "isotope": "105Pd", "quadrupole_coupling_size_MHz": 153, "highest_NQR_line_MHz": 43.1}, "Pd2": {"Vzz_1e21_V_per_m2": -10.1, "asymmetry": 0.82, "isotope": "105Pd", "quadrupole_coupling_size_MHz": 161, "highest_NQR_line_MHz": 44.0}}}, "ground_state": {"method": "r²SCAN", "program": "our DFT code", "energy_above_hull_meV_per_atom": 0, "magnetic_order": "none"}, "notes_on_the_results": {"notes": ["The gradient at Pd1 and Pd2 is what is left of large parts that cancel. In our repeats of gradients over 0.3 × 10²¹ V/m² that passed our other checks, our DFT code's and VASP's sizes differed by over a quarter at 3 of 36 sites of Pd and 12 of 55 of Pt.", "At Th, Pd1 and Pd2, a coarser mesh of k-points may change the gradient by up to a quarter, or by 0.04 × 10²¹ V/m² where it is small.", "Where the asymmetry is near 1, Vzz's sign and axis say little."]}, "run_times": {"this_property": ["Our DFT code, r²SCAN single point with electric field gradients, 2 runs (4 atoms): 41 s (4,374 k-points) and 1.8 min (11,232 k-points) on 16 vCPUs (Intel Xeon)."]}}